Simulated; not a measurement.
{"series": "Capture at the levels of Te_Si–v_Si in silicon", "what_changes": "the charge", "about": "These values are gathered from the members' own records, and the series may have further members that aren't given here. A pair of members is compared in the methods that have both. The methods disagree on it if two put it in opposite orders, each by more than any stated margin, and it's otherwise too close to tell if one is within that margin. Signs are counted likewise. A percentage is null where the mean size is within the margin. Agreement between methods doesn't show that they're right.", "quantities": [{"quantity": "the level above the valence band, in eV", "methods_and_checks": ["DFT, in supercells of 120 to 224 sites, with the screened hybrid HSE06, r²SCAN with 1/ε∞ of exact exchange (DD-r²SCAN), the middle-range hybrid HISS and plain r²SCAN. Each has its own band edges and its own curves, along the line between the two charges' minima. A small v is a vacancy. HSE06's levels passed their lab check, missing 55 measured ones, mostly in Si, Ge and GaN, by 0.13 eV on average (10% of the gap), while HISS's and r²SCAN's failed it. HSE06's differences within a host missed by 0.14 eV, nearly their own mean size, its only three in oxides were about 0.4 eV too shallow, and no gate oxide or silicon nitride was checked."], "members": [{"member": "(+1/0)", "note": "Its own record has further notes.", "HSE06": 0.51, "DD-r²SCAN": 0.46, "HISS": 0.68, "r²SCAN": 0.27}, {"member": "(0/-1)", "note": "Its own record has further notes.", "HSE06": 0.94, "DD-r²SCAN": 0.96, "HISS": 1.27, "r²SCAN": 0.71}, {"member": "(-1/-2)", "note": "Its own record has further notes. In Te_Si–v_Si(-2), Te has left its site.", "HSE06": 1.07, "DD-r²SCAN": 1.03, "HISS": 1.4, "r²SCAN": 0.76}], "agreement": {"margin": 0.03, "all methods": {"on_each_member's_sign": {"agree": 3, "disagree": 0}, "on_each_pair's_order": {"agree": 3, "disagree": 0}}, "DD-r²SCAN against HSE06": {"on_each_member's_sign": {"agree": 3, "disagree": 0}, "on_each_pair's_order": {"agree": 3, "disagree": 0}, "mean_difference": -0.0233, "mean_absolute_difference_as_percent_of_the_mean_size": 4.4, "mean_absolute_difference_in_changes_between_members_as_percent_of_their_mean_size": 12.5}, "HISS against HSE06": {"on_each_member's_sign": {"agree": 3, "disagree": 0}, "on_each_pair's_order": {"agree": 3, "disagree": 0}, "mean_difference": 0.277, "mean_absolute_difference_as_percent_of_the_mean_size": 32.9, "mean_absolute_difference_in_changes_between_members_as_percent_of_their_mean_size": 28.6}, "r²SCAN against HSE06": {"on_each_member's_sign": {"agree": 3, "disagree": 0}, "on_each_pair's_order": {"agree": 3, "disagree": 0}, "mean_difference": -0.26, "mean_absolute_difference_as_percent_of_the_mean_size": 31.0, "mean_absolute_difference_in_changes_between_members_as_percent_of_their_mean_size": 14.3}}}, {"quantity": "the mean of the two charges' relaxation energies, in eV", "methods_and_checks": ["DFT, in supercells of 120 to 224 sites, with the screened hybrid HSE06, r²SCAN with 1/ε∞ of exact exchange (DD-r²SCAN), the middle-range hybrid HISS and plain r²SCAN. Each has its own band edges and its own curves, along the line between the two charges' minima. A small v is a vacancy. These missed their lab check: 20 in HSE06, mostly in GaN, were too large by 0.17 eV on average (53% of their mean), as an offset and not a factor, though changes within a host were good to 28%."], "members": [{"member": "(+1/0)", "note": "Its own record has further notes.", "HSE06": 0.23, "DD-r²SCAN": 0.19, "HISS": 0.21}, {"member": "(0/-1)", "note": "Its own record has further notes.", "HSE06": 0.18, "DD-r²SCAN": 0.18, "HISS": 0.19, "r²SCAN": 0.15}, {"member": "(-1/-2)", "note": "Its own record has further notes. In Te_Si–v_Si(-2), Te has left its site.", "HSE06": 0.29, "DD-r²SCAN": 0.29, "HISS": 0.33}]}, {"quantity": "the classical barrier to capturing an electron, in eV, where the level is in the gap and the curves give one under 2.5", "methods_and_checks": ["DFT, in supercells of 120 to 224 sites, with the screened hybrid HSE06, r²SCAN with 1/ε∞ of exact exchange (DD-r²SCAN), the middle-range hybrid HISS and plain r²SCAN. Each has its own band edges and its own curves, along the line between the two charges' minima. A small v is a vacancy. These missed their lab check: half of 16 in HSE06 were 0.12 to 2.3 eV where the measured activation energy is under 0.09, so a high one doesn't show that the real capture is slow."], "members": [{"member": "(+1/0)", "note": "Its own record has further notes. HSE06's, DD-r²SCAN's, HISS's and r²SCAN's rest on an extended curve."}, {"member": "(0/-1)", "note": "Its own record has further notes. HSE06's and DD-r²SCAN's rest on an extended curve.", "HSE06": 0.0, "DD-r²SCAN": 0.0, "HISS": 0.0, "r²SCAN": 0.01}, {"member": "(-1/-2)", "note": "Its own record has further notes. In Te_Si–v_Si(-2), Te has left its site.", "HSE06": 0.07, "DD-r²SCAN": 0.05, "HISS": 0.09, "r²SCAN": 0.07}]}, {"quantity": "the classical barrier to capturing a hole, in eV, where the level is in the gap and the curves give one under 2.5", "methods_and_checks": ["DFT, in supercells of 120 to 224 sites, with the screened hybrid HSE06, r²SCAN with 1/ε∞ of exact exchange (DD-r²SCAN), the middle-range hybrid HISS and plain r²SCAN. Each has its own band edges and its own curves, along the line between the two charges' minima. A small v is a vacancy. These missed their lab check: half of 16 in HSE06 were 0.12 to 2.3 eV where the measured activation energy is under 0.09, so a high one doesn't show that the real capture is slow."], "members": [{"member": "(+1/0)", "note": "Its own record has further notes. HSE06's, DD-r²SCAN's and r²SCAN's rest on an extended curve.", "r²SCAN": 0.04}, {"member": "(0/-1)", "note": "Its own record has further notes. HSE06's and DD-r²SCAN's rest on an extended curve."}, {"member": "(-1/-2)", "note": "Its own record has further notes. In Te_Si–v_Si(-2), Te has left its site. HSE06's is not found, as the level stops moving. In HSE06 the carrier moves to other atoms on the way to the valence band, and the curves follow it."}]}]}